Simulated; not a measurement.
{"title": "Selective deposition: a molecule's loss from a full layer of OctPO₃H₂ [octylphosphonic acid] on amorphous Si₃N₄ with 4.3 NH₂ and 4.3 NH per nm², by H₂O [water]", "notation": "A star marks what is bound to the surface. Where an atom or a bond is called the face's, it may be the layer's.", "scope": "Only a few sorts of loss were searched, and “the by-product” is whatever leaves the layer. No other isomer of what leaves was searched.", "series": [{"series": "Selective deposition: a molecule's loss from a layer of OctPO₃H₂ [octylphosphonic acid] on each surface, by H₂O [water]", "what_changes": "the surface"}, {"series": "Selective deposition: a molecule's loss from a layer of each inhibitor on amorphous Si₃N₄ with 4.3 NH₂ and 4.3 NH per nm², by H₂O [water]", "what_changes": "the inhibitor"}, {"series": "Selective deposition: a molecule's loss from a layer of OctPO₃H₂ [octylphosphonic acid] on amorphous Si₃N₄ with 4.3 NH₂ and 4.3 NH per nm², by each co-reactant", "what_changes": "the co-reactant"}], "method": {"slab": "The slab was cut from a glass that learned NEP potentials quenched from the melt, and that r²SCAN+rVV10 relaxed to zero stress. Its lower part is held, and the cut bonds there are capped with H. The learned PET-MAD-S 1.6 annealed both the glass and the slab's top, and r²SCAN+rVV10 then chose among several forms. It carries a layer of PC₈H₁₈O₃ from OctPO₃H₂, held by O–Si bonds, in place of some of the face's NH₂ (OctPO₃H₂ + NH₂* → PC₈H₁₈O₃* + NH₃), with 5 in the cell, or 4.3 per nm². Learned potentials proposed that packing, and it's full by our own criterion. For each sort of loss up to three molecules were tried, from the half that the potential finds better held (or the nearest pairs, for a disulfide), and the easiest is given. A weaker one may go sooner, and the last ones later. For this record DFT relaxed all but the 39 held atoms of the slab's 240 (Si₃₁P₅C₄₀H₁₀₈N₄₁O₁₅), in a periodic cell of 10.73 by 10.87 Å at 87° (1.16 nm²) that is 35 Å high.", "dft": "Plane-wave PAW DFT, with a cutoff of 540 eV (around which the plane waves fade out), the Γ point alone, Gaussian smearing of 0.01 eV and a dipole correction. Each gas is one molecule in a box, at the same cutoff. Structures were converged on r²SCAN+rVV10's own forces, to 0.03 eV/Å unless a doubt says otherwise, by our optimiser, in which a learned potential only chooses the next point. Each energy is then a single point with a search for lower electronic states, magnetic ones included. The values in HSE06-D3(BJ), optB88-vdW, rev-vdW-DF2 and ωB97M-V are such single points on r²SCAN+rVV10's structures, and not those methods' own minima or saddles.", "search_for_poses": "The bound state is the lowest unreacted one that the searches for reactions met, so only places near the reacting sites were tried.", "search_for_reactions": "The sorts of reaction were chosen by rule, from the molecule's groups and the face's sites. Each was searched with the potential PET-MAD (PET-MAD-S 1.6, learned from r²SCAN without spin), with D3(BJ) added, from many docked starts at a few sites of each kind, by climbing from half-made bonds and by driving them. DFT followed the likeliest paths of the likeliest sorts, going by their tops and by how firmly their products are held. A product is its own path's, and a lower one may lie at another site. A saddle has a negative curvature in DFT, and was followed down on both sides. No barrier was searched for between the gas, the bound state and a path's own start. A lower path, or another reaction altogether, may exist.", "warnings": "The optimiser's points go through the program's interface for dynamics, which can warn of a trajectory's energy whenever the search jumps to an unrelated structure. A real change of electronic state at a given structure shows against its single point, and is then listed as a doubt.", "states": "All of these are r²SCAN+rVV10's, unless a key names another method. An atom's number is its place in the cell, and a bonded neighbour is any atom within about 1.3 times the sum of the covalent radii, which at a saddle can be a mere contact. Energies count from the surface before the step, with any arriving gas far away. An imaginary wavenumber is from DFT's curvature along a direction that the optimiser's model gave, so its size is a lower limit. A slab's gap and edges are those of the whole thin slab at its k-points, surface states and underside included, so they aren't the material's own. Where a molecule has no bound empty level, its LUMO is a state of its box. The dipole is the whole cell's, and is positive where its positive end is on top. Lists of vibrations hold the other atoms still, and so can give a smaller imaginary one. Positions are those of the molecule and the atoms that hold it, with the vacuum along +z."}, "known_errors": ["This method's transition states missed our check against measurements: r²SCAN+rVV10 put 18 of 19, mostly of small molecules on silicon and metals, lower against the gas than experiments do, and was off by 0.38 eV on average (76% of their mean size, or 3.7 decades in a rate at 250 °C), and rev-vdW-DF2 by 0.30 eV (59%). A second check judged r²SCAN+rVV10's mean errors by pass marks that we fixed beforehand. Its measurements are mostly of small molecules, and its desorptions mostly of weakly bound ones, near 200 K. The 55 free-energy barriers to desorption from metals were 22% off, mostly too high, which passes, but is no better than guessing one value for all (rev-vdW-DF2 was 30% off, mostly too low, and misses). Without Au and Ag r²SCAN+rVV10's error is 32%, which would miss. The 31 on bare oxides and graphite were 18% off, which passes (rev-vdW-DF2 was 29% off, and misses). The 20 prefactors of desorption were 1.5 decades off, mostly too high, which only just passes, but is no better than guessing one value for all. The 16 free-energy barriers to a first reaction on metals were 26% off, mostly too low, which misses (rev-vdW-DF2 was 26% off, mostly too low, and misses). The 14 free-energy barriers to a layer's decomposition on metals were 51% off, mostly too high, which misses, and is no better than guessing one value for all (rev-vdW-DF2 was 50% off, and misses). The worst was four times too high, in a perfect layer that left its fragments no free site, and 3 more layers gave no value. The 10 chances that a precursor reacts at a collision were 4.2 decades off, too high in 8, which misses, and is no better than guessing one value for all (rev-vdW-DF2 was 4.0 decades off, too high in 8, and misses). About half of those references are our estimates from the dose that saturates a face, whereas the calculation is for its best site. The 12 chances that H₂ or CH₄ reacts at a collision with a metal were 1.6 decades off, too high in 12, which passes (rev-vdW-DF2 was 1.0 decades off, too high in 10, and passes). The 43 full layers' densities were 27% off, which misses. On metals the outcome was right for 42 of 43 molecules that react on heating, and 18 of 27 that leave whole, which misses. Another 5 of its slowest cases hadn't ended. No rate was checked for a precursor of Mo, Ru or Hf, on a native oxide, or for any precursor on a layer.", "Outside the rates, energies are electronic ones, extrapolated to no smearing, with no zero-point, thermal or entropy terms and no spin–orbit coupling. They hold for this slab and coverage, and the slab's size wasn't varied for this case.", "The layer is one small, perfect patch, and its neighbours' rearranging adds noise to every energy. A molecule beside a gap, a step or an earlier loss may go much sooner. One that has made further bonds to the face or to its neighbours, which this layer leaves out, may go much later.", "These are calculated steps on ideal slabs, and no forecast of whether or where a film grows, even where the methods agree. A rule that we built on such steps called 22 of 50 published cases of selective deposition rightly (44%), where always saying “no selectivity” gets 25.", "The Si₃N₄ slab isn't in its lowest form. The values here count from the slab as it was prepared, unless they say otherwise."], "doubts": ["This is one patch of 1.2 nm² of one glass, whose sites differ from each other and from other patches'. Its top has tetrahedra that share an edge, which may be unusually reactive.", "Some of these results are doubtful; see the notes after them."], "binding": {"value": {"quantity": "adsorption energy, which is negative where it binds. With its sign turned it's the barrier to desorption, if none lies in the way of adsorption", "eV": {"r²SCAN+rVV10": -0.26, "HSE06-D3(BJ)": -0.13, "optB88-vdW": -0.12, "rev-vdW-DF2": -0.07, "ωB97M-V": -0.22}, "agreement": "The slab's 5 methods with dispersion agree on the sign, and span 0.19 eV, or 73% of r²SCAN+rVV10's value."}, "held_by": "3 hydrogen bonds between its H and the face's O and 2 hydrogen bonds between its O and the face's H", "shortest_distances_Å": {"its H to the face's O": 1.61, "its O to the face's H": 1.79}, "states": {"the surface alone": {"bonded_neighbours_Å": {"O100": "P99 1.48", "O191": "H210 1.01, P189 1.57"}, "bader_charges_e": {"O100": -1.54, "O191": -1.48}, "gap_eV": {"r²SCAN+rVV10": 4.06, "HSE06-D3(BJ)": 5.01}, "band_edges_from_the_vacuum_eV": {"r²SCAN+rVV10": {"highest_filled": -6.05, "lowest_empty": -1.99}, "HSE06-D3(BJ)": {"highest_filled": -6.73, "lowest_empty": -1.72}}, "dipole_e_Å": -0.5}, "the free molecule": {"bonded_neighbours_Å": {"O241": "H242 0.96, H243 0.96", "H242": "O241 0.96", "H243": "O241 0.96"}, "bader_charges_e": {"O241": -1.13, "H242": 0.57, "H243": 0.57}, "homo_lumo_gap_eV": {"r²SCAN+rVV10": 7.22, "HSE06-D3(BJ)": 7.97}}, "the bound molecule": {"bonded_neighbours_Å": {"O100": "P99 1.48", "O191": "H210 1.03, P189 1.56", "O241": "H242 0.98, H243 0.98", "H242": "O241 0.98", "H243": "O241 0.98"}, "bader_charges_e": {"O100": -1.55, "O191": -1.5, "O241": -1.28, "H242": 0.62, "H243": 0.64, "sum over the atoms from the gas": -0.01}, "gap_eV": {"r²SCAN+rVV10": 4.04, "HSE06-D3(BJ)": 4.98}, "dipole_e_Å": -0.32}}, "vibrations": {"method": "r²SCAN+rVV10, harmonic, with imaginary wavenumbers written as negative", "moving_atoms": "H5O3", "zero_point_energy_less_the_reactants_eV": 0.11, "wavenumbers_per_cm": [3511, 3467, 3379, 3100, 2477, 1697, 1203, 1099, 1073, 1023, 972, 850, 825, 671, 616, 584, 415, 398, 340, 327, 288, 262, 219, 179]}, "positions_Å": "P99 2.71 5.19 14.80; O100 3.93 5.35 13.98; P189 8.83 3.42 15.43; O191 7.55 4.32 15.44; H210 7.44 5.27 15.82; O241 6.37 5.15 13.25; H242 6.73 4.64 14.01; H243 5.50 5.44 13.60"}, "reactions": [{"sort": "the group's replacement by the co-reactant", "equation": "C₈H₁₈O₃P* + H₂O → OctPO₃H₂ + OH*", "reacting_bonds": {"where_the_path's_search_began": "at a Si atom bonded to three N and one O, with its proton passed on by an NH bonded to two Si, for the first molecule that was tried", "bonds_to_form": ["H89–O222", "H242–N65", "O241–Si64"], "bonds_to_break": ["O241–H242", "O222–Si64", "N65–H89"]}, "outcome": "Three saddles were found on the path.", "values": [{"quantity": "barrier, from the bound molecule to the highest saddle", "eV": {"r²SCAN+rVV10": 1.28, "HSE06-D3(BJ)": 1.25, "optB88-vdW": 1.13, "rev-vdW-DF2": 1.05, "ωB97M-V": 1.36}, "agreement": "The slab's 5 methods with dispersion span 0.31 eV, or 24% of r²SCAN+rVV10's value."}, {"quantity": "energy of the highest saddle, from the reactants apart", "eV": {"r²SCAN+rVV10": 1.02, "HSE06-D3(BJ)": 1.12, "optB88-vdW": 1.02, "rev-vdW-DF2": 0.98, "ωB97M-V": 1.13}, "agreement": "The slab's 5 methods with dispersion agree on the sign, and span 0.15 eV, or 15% of r²SCAN+rVV10's value."}, {"quantity": "reaction energy with all the products on the surface, from the reactants apart", "eV": {"r²SCAN+rVV10": 0.03, "HSE06-D3(BJ)": 0.16, "optB88-vdW": 0.07, "rev-vdW-DF2": 0.1, "ωB97M-V": 0.07}, "agreement": "The slab's 5 methods with dispersion agree on the sign, and span 0.13 eV."}, {"quantity": "reaction energy with the by-product in the gas, from the reactants apart", "eV": {"r²SCAN+rVV10": 1.98, "HSE06-D3(BJ)": 2.05, "optB88-vdW": 2.38, "rev-vdW-DF2": 1.85, "ωB97M-V": 2.17}, "agreement": "The slab's 5 methods with dispersion agree on the sign, and span 0.53 eV, or 27% of r²SCAN+rVV10's value."}, {"quantity": "desorption energy of the by-product, which includes the surface's relaxation afterwards, with no barrier searched for", "eV": {"r²SCAN+rVV10": 1.94, "HSE06-D3(BJ)": 1.89, "optB88-vdW": 2.31, "rev-vdW-DF2": 1.75, "ωB97M-V": 2.1}, "agreement": "The slab's 5 methods with dispersion agree on the sign, and span 0.56 eV, or 29% of r²SCAN+rVV10's value."}], "notes": ["Where two minima follow each other on the path, the saddle between them wasn't located. They can differ in conformation or in bonding."], "states": [{"state": "the path's start", "is": "a minimum", "energy_eV": -0.2, "lengths_Å": {"H89–O222": 2.87, "H242–N65": 2.98, "O241–Si64": 2.96, "O241–H242": 0.98, "O222–Si64": 1.63, "N65–H89": 1.01}}, {"state": "intermediate 1", "is": "a minimum", "energy_eV": -0.19, "lengths_Å": {"H89–O222": 3.15, "H242–N65": 2.58, "O241–Si64": 2.22, "O241–H242": 0.98, "O222–Si64": 1.66, "N65–H89": 1.01}}, {"state": "saddle 1", "is": "a saddle", "energy_eV": 1.02, "lengths_Å": {"H89–O222": 2.91, "H242–N65": 1.26, "O241–Si64": 1.82, "O241–H242": 1.25, "O222–Si64": 1.68, "N65–H89": 1.02}, "angles_deg": {"Si64–O222–H89": 55, "N65–H89–O222": 80, "O241–H242–N65": 127, "H89–N65–H242": 98, "H242–O241–Si64": 78, "O222–Si64–O241": 92}, "imaginary_wavenumber_per_cm": 1295, "bonded_neighbours_Å": {"Si64": "O222 1.68, O241 1.82, N43 1.75, N55 1.81, N65 1.81", "N65": "H89 1.02, H242 1.26, Si47 1.76, Si64 1.81", "H89": "N65 1.02", "O222": "P219 1.58, Si64 1.68", "O241": "H243 0.98, H242 1.25, Si64 1.82", "H242": "O241 1.25, N65 1.26"}, "bader_charges_e": {"Si64": 3.28, "N65": -1.86, "H89": 0.4, "O222": -1.65, "O241": -1.41, "H242": 0.58}, "gap_eV": {"r²SCAN+rVV10": 3.99, "HSE06-D3(BJ)": 4.93}, "dipole_e_Å": -0.4}, {"state": "intermediate 2", "is": "a minimum", "energy_eV": -0.09, "lengths_Å": {"H89–O222": 2.48, "H242–N65": 1.03, "O241–Si64": 1.78, "O241–H242": 2.82, "O222–Si64": 1.72, "N65–H89": 1.03}, "other_bonds_since_the_reactants": "Si52–O241 formed"}, {"state": "intermediate 3", "is": "a minimum", "energy_eV": -0.1, "lengths_Å": {"H89–O222": 2.47, "H242–N65": 1.03, "O241–Si64": 1.78, "O241–H242": 2.82, "O222–Si64": 1.72, "N65–H89": 1.03}, "other_bonds_since_the_reactants": "Si52–O241 formed"}, {"state": "saddle 2", "is": "a saddle", "energy_eV": 0.52, "lengths_Å": {"H89–O222": 1.99, "H242–N65": 1.03, "O241–Si64": 1.61, "O241–H242": 2.74, "O222–Si64": 2.47, "N65–H89": 1.03}, "angles_deg": {"Si64–O222–H89": 60, "N65–H89–O222": 117, "O241–H242–N65": 76, "H89–N65–H242": 105, "H242–O241–Si64": 58, "O222–Si64–O241": 86}, "imaginary_wavenumber_per_cm": 62, "bonded_neighbours_Å": {"Si64": "O241 1.61, N43 1.71, N55 1.72, N65 1.81", "N65": "H242 1.03, H89 1.03, Si64 1.81, Si47 1.81", "H89": "N65 1.03", "O222": "P219 1.53", "O241": "H243 1.00, Si64 1.61", "H242": "N65 1.03"}, "bader_charges_e": {"Si64": 3.24, "N65": -1.74, "H89": 0.48, "O222": -1.56, "O241": -1.51, "H242": 0.44}, "gap_eV": {"r²SCAN+rVV10": 4.0, "HSE06-D3(BJ)": 4.95}, "dipole_e_Å": -0.53}, {"state": "intermediate 4", "is": "a minimum", "energy_eV": 0.48, "lengths_Å": {"H89–O222": 1.79, "H242–N65": 1.02, "O241–Si64": 1.6, "O241–H242": 2.69, "O222–Si64": 2.89, "N65–H89": 1.05}}, {"state": "saddle 3", "is": "a saddle", "energy_eV": 0.57, "lengths_Å": {"H89–O222": 1.31, "H242–N65": 1.02, "O241–Si64": 1.61, "O241–H242": 2.67, "O222–Si64": 2.93, "N65–H89": 1.24}, "angles_deg": {"Si64–O222–H89": 44, "N65–H89–O222": 164, "O241–H242–N65": 78, "H89–N65–H242": 103, "H242–O241–Si64": 60, "O222–Si64–O241": 81}, "imaginary_wavenumber_per_cm": 901, "bonded_neighbours_Å": {"Si64": "O241 1.61, N43 1.67, N55 1.72, N65 1.76", "N65": "H242 1.02, H89 1.24, Si64 1.76, Si47 1.79", "H89": "N65 1.24", "O222": "P219 1.55", "O241": "H243 1.00, Si64 1.61", "H242": "N65 1.02"}, "bader_charges_e": {"Si64": 3.26, "N65": -1.89, "H89": 0.56, "O222": -1.51, "O241": -1.52, "H242": 0.44}, "gap_eV": {"r²SCAN+rVV10": 4.05, "HSE06-D3(BJ)": 4.99}, "dipole_e_Å": -0.45}, {"state": "the path's end", "is": "a minimum", "energy_eV": 0.03, "lengths_Å": {"H89–O222": 0.97, "H242–N65": 1.01, "O241–Si64": 1.61, "O241–H242": 2.73, "O222–Si64": 3.41, "N65–H89": 2.48}, "bonded_neighbours_Å": {"Si64": "O241 1.61, N43 1.69, N65 1.70, N55 1.73", "N65": "H242 1.01, Si64 1.70, Si47 1.71", "H89": "O222 0.97", "O222": "H89 0.97, P219 1.61", "O241": "H243 0.99, Si64 1.61", "H242": "N65 1.01"}, "bader_charges_e": {"Si64": 3.27, "N65": -2.04, "H89": 0.6, "O222": -1.41, "O241": -1.51, "H242": 0.44}, "gap_eV": {"r²SCAN+rVV10": 3.98, "HSE06-D3(BJ)": 4.91}, "dipole_e_Å": -0.2}, {"state": "the surface after the step", "is": "a minimum", "lengths_Å": {"H242–N65": 1.01, "O241–Si64": 1.63, "O241–H242": 2.75}, "bonded_neighbours_Å": {"Si64": "O241 1.63, N65 1.69, N43 1.70, N55 1.72", "N65": "H242 1.01, Si64 1.69, Si47 1.70", "O241": "H243 0.97, Si64 1.63", "H242": "N65 1.01"}, "bader_charges_e": {"Si64": 3.27, "N65": -2.05, "O241": -1.46, "H242": 0.43}, "gap_eV": {"r²SCAN+rVV10": 3.97, "HSE06-D3(BJ)": 4.9}, "band_edges_from_the_vacuum_eV": {"r²SCAN+rVV10": {"highest_filled": -5.91, "lowest_empty": -1.94}, "HSE06-D3(BJ)": {"highest_filled": -6.59, "lowest_empty": -1.68}}, "dipole_e_Å": -0.43}, {"state": "the leaving gas", "is": "a molecule of PC₈H₁₉O₃", "lengths_Å": {"H89–O222": 0.96}, "bonded_neighbours_Å": {"H89": "O222 0.96", "O222": "H89 0.96, P219 1.60"}, "bader_charges_e": {"H89": 0.61, "O222": -1.4}, "homo_lumo_gap_eV": {"r²SCAN+rVV10": 6.78, "HSE06-D3(BJ)": 7.31}}], "vibrations_at_its_top": {"method": "r²SCAN+rVV10, harmonic, with imaginary wavenumbers written as negative", "moving_atoms": "C8H23NO6PSi", "zero_point_energy_less_the_reactants_eV": -0.02, "wavenumbers_per_cm": [3496, 3428, 3304, 3087, 3081, 3078, 3042, 3034, 3024, 3022, 3013, 3011, 2999, 2995, 2993, 2990, 2984, 2979, 2969, 2967, 2638, 2451, 1860, 1498, 1493, 1490, 1485, 1476, 1469, 1463, 1463, 1419, 1415, 1398, 1387, 1384, 1373, 1344, 1337, 1330, 1322, 1320, 1311, 1303, 1286, 1257, 1243, 1215, 1204, 1194, 1137, 1128, 1105, 1090, 1078, 1076, 1073, 1065, 1052, 1032, 1019, 1008, 1000, 985, 982, 973, 960, 925, 918, 901, 894, 869, 845, 794, 781, 744, 742, 734, 724, 698, 655, 621, 589, 534, 498, 471, 463, 455, 438, 423, 414, 409, 359, 338, 325, 316, 313, 296, 278, 272, 257, 255, 225, 208, 191, 184, 178, 169, 146, 139, 129, 127, 118, 102, 76, 70, 64, 51, 40, -1291]}, "positions_Å": {"saddle 1": "N43 6.98 7.60 11.15; Si47 10.06 5.77 11.45; N55 8.93 8.81 12.17; Si64 7.76 7.55 12.71; N65 8.82 6.08 12.66; H89 9.29 5.91 13.55; C211 9.81 12.31 24.84; C212 10.26 12.05 23.41; C213 9.22 11.31 22.59; C214 9.63 11.06 21.15; C215 8.61 10.26 20.35; C216 8.97 10.10 18.88; C217 7.96 9.26 18.12; C218 8.35 9.11 16.65; P219 7.17 8.13 15.72; O220 7.06 6.74 16.23; O221 5.78 8.86 15.74; O222 7.69 8.25 14.24; H223 8.90 12.92 24.85; H224 9.59 11.38 25.36; H225 10.57 12.85 25.41; H226 10.51 12.99 22.91; H227 11.19 11.46 23.42; H228 8.27 11.87 22.60; H229 8.99 10.35 23.07; H230 9.82 12.02 20.65; H231 10.59 10.52 21.13; H232 7.63 10.76 20.42; H233 8.48 9.27 20.81; H234 9.96 9.63 18.80; H235 9.07 11.08 18.40; H236 7.87 8.27 18.58; H237 6.97 9.73 18.19; H238 8.43 10.10 16.17; H239 9.32 8.63 16.55; H240 5.91 9.88 15.64; O241 6.64 6.19 13.22; H242 7.70 5.57 12.95; H243 5.85 5.97 13.75", "the surface after the step": "N43 7.01 7.60 11.09; Si47 10.03 5.76 11.46; N55 8.93 8.86 12.35; Si64 7.87 7.51 12.55; N65 8.73 6.06 12.52; O241 6.99 7.54 13.92; H242 8.47 5.35 13.19; H243 6.96 6.73 14.43"}}], "rates": {"about": "Rates are by transition-state theory, from each named method's energies on r²SCAN+rVV10's structures, with a value for each temperature. The spread is the range of the methods' logarithms. rev-vdW-DF2 and optB88-vdW are close kin, so their agreement shows little. Gases are ideal, with their translation, rigid rotation, symmetry number and spin. Calculated vibrations are r²SCAN+rVV10's harmonic ones, of the whole molecule and of the surface's light atoms that it engages. A small imaginary one counts as real, and any under 50 cm⁻¹ is raised to that. Every site is taken to cover 0.2 nm², to match the calculated one, to ignore its neighbours and to trap each molecule that strikes it while it's empty. Desorption follows from that by detailed balance. “At once” marks a constant over kT/h, about 10¹³ s⁻¹, where this theory fails and no spread is given. A reaction's rate is how fast an unreacted site is converted for good, if that were its only reaction. A layer's group that leaves as a molecule counts as lost only once it's in the gas. The rate includes the wait for a molecule, so it can't exceed the collisions, and methods that all reach that limit may still differ on the barrier. Tunnelling, other conformers and a weakly bound molecule's free gliding are left out, so the spread isn't the whole error. These are single steps on an ideal face, and not rates of growth.", "celsius": [150, 250, 350, 450], "gas_pressure_Pa": 10, "log10_collisions_with_a_site_per_second": [4.8, 4.7, 4.7, 4.7], "the_whole_molecule": {"vibrations": "calculated", "entropy_of_adsorption_J_per_mol_K_at_250_C_and_1_bar": -156, "desorption": {"log10_rate_constant_per_second": {"r²SCAN+rVV10": ["at once", "at once", "at once", "at once"], "rev-vdW-DF2": ["at once", "at once", "at once", "at once"], "optB88-vdW": ["at once", "at once", "at once", "at once"], "HSE06-D3(BJ)": ["at once", "at once", "at once", "at once"], "ωB97M-V": ["at once", "at once", "at once", "at once"]}}, "log10_share_of_sites_taken_if_it_did_not_react": {"r²SCAN+rVV10": [-10.0, -10.4, -10.7, -10.9], "rev-vdW-DF2": [-12.2, -12.2, -12.2, -12.2], "optB88-vdW": [-11.7, -11.8, -11.8, -11.8], "HSE06-D3(BJ)": [-11.5, -11.6, -11.7, -11.7], "ωB97M-V": [-10.3, -10.7, -10.9, -11.1], "spread": [2.2, 1.8, 1.5, 1.3]}}, "reactions": [{"equation": "C₈H₁₈O₃P* + H₂O → OctPO₃H₂ + OH*", "vibrations": "calculated", "over_its_transition_state_from_the_bound_molecule": {"log10_prefactor_per_second_at_250_C": 13.3, "arrhenius_activation_energy_eV_at_250_C": {"r²SCAN+rVV10": 1.18, "rev-vdW-DF2": 0.95, "optB88-vdW": 1.03, "HSE06-D3(BJ)": 1.15, "ωB97M-V": 1.26}, "log10_rate_constant_per_second": {"r²SCAN+rVV10": [-0.8, 1.9, 3.8, 5.1], "rev-vdW-DF2": [1.9, 4.1, 5.6, 6.6], "optB88-vdW": [1.0, 3.4, 4.9, 6.1], "HSE06-D3(BJ)": [-0.4, 2.2, 4.0, 5.3], "ωB97M-V": [-1.7, 1.2, 3.1, 4.5], "spread": [3.6, 2.9, 2.5, 2.1]}}, "log10_reverse_rate_constant_per_second": {"r²SCAN+rVV10": [1.4, 3.4, 4.8, 5.8], "rev-vdW-DF2": [2.7, 4.5, 5.7, 6.6], "optB88-vdW": [2.0, 3.9, 5.2, 6.1], "HSE06-D3(BJ)": [1.8, 3.8, 5.1, 6.0], "ωB97M-V": [0.6, 2.7, 4.2, 5.3], "spread": [2.1, 1.8, 1.5, 1.3]}, "desorption_of_its_by_product": {"log10_prefactor_per_second_at_250_C": 21.9, "arrhenius_activation_energy_eV_at_250_C": {"r²SCAN+rVV10": 1.93, "rev-vdW-DF2": 1.73, "optB88-vdW": 2.3, "HSE06-D3(BJ)": 1.88, "ωB97M-V": 2.09}, "log10_rate_constant_per_second": {"r²SCAN+rVV10": [-1.1, 3.3, 6.3, 8.4], "rev-vdW-DF2": [1.2, 5.2, 7.9, 9.8], "optB88-vdW": [-5.5, -0.2, 3.3, 5.8], "HSE06-D3(BJ)": [-0.5, 3.8, 6.7, 8.8], "ωB97M-V": [-3.0, 1.8, 5.0, 7.3], "spread": [6.7, 5.4, 4.6, 4.0]}}, "log10_chance_that_a_colliding_molecule_reacts_before_it_leaves": {"r²SCAN+rVV10": [-18.1, -13.6, -11.6, -10.5], "rev-vdW-DF2": [-16.5, -12.9, -11.3, -10.2], "optB88-vdW": [-22.9, -17.3, -13.5, -10.9], "HSE06-D3(BJ)": [-19.0, -14.4, -12.4, -11.1], "ωB97M-V": [-20.4, -15.3, -12.6, -11.2], "spread": [6.4, 4.4, 2.2, 1.0]}, "log10_rate_per_site_per_second": {"r²SCAN+rVV10": [-13.3, -8.9, -6.9, -5.8], "rev-vdW-DF2": [-11.7, -8.2, -6.6, -5.5], "optB88-vdW": [-18.1, -12.5, -8.8, -6.2], "HSE06-D3(BJ)": [-14.2, -9.7, -7.7, -6.4], "ωB97M-V": [-15.6, -10.5, -7.9, -6.5], "spread": [6.4, 4.3, 2.2, 1.0]}}]}, "notes_on_the_results": {"doubts": ["The layer is crowded, in that its weakest molecule gains 0.5 eV less than a lone one in r²SCAN+rVV10. Any one molecule's loss can relieve that, so a fast loss may only thin the layer."]}, "run_times": ["r²SCAN+rVV10 relaxation, with the learned potential PET-MAD choosing the steps, 6 runs (212 to 243 atoms): 88 to 439 s each on 16 vCPUs (Intel Xeon).", "r²SCAN+rVV10 single point, with a search for lower electronic states, 15 runs (212 to 243 atoms): 72 to 343 s each on 16 vCPUs (AMD EPYC, Intel Xeon).", "r²SCAN+rVV10 relaxation of a molecule in the DFT code, with the learned potential PET-MAD choosing the steps (3 atoms): 14 s on 8 vCPUs (AMD EPYC).", "r²SCAN+rVV10 single point of a molecule in the DFT code, with a search for lower electronic states (3 atoms): 15 s on 8 vCPUs (AMD EPYC).", "search for the step's paths with the learned potential PET-MAD and D3(BJ) (243 atoms): 16,037 s on 32 vCPUs (Intel Xeon).", "r²SCAN+rVV10 search for saddles and their ends in the DFT code, with the learned potential PET-MAD choosing the steps (243 atoms): 5,563 s on 16 vCPUs (Intel Xeon).", "r²SCAN+rVV10 relaxation of a molecule in the DFT code, with the learned potential PET-MAD choosing the steps (31 atoms): 205 s on 16 vCPUs (Intel Xeon).", "r²SCAN+rVV10 single point of a molecule in the DFT code, with a search for lower electronic states (31 atoms): 40 s on 16 vCPUs (AMD EPYC).", "anneals by molecular dynamics, and relaxations with a learned potential, and not DFT (212 atoms): 49 s on one shared H100.", "rev-vdW-DF2 single point of a molecule in the DFT code, with a search for lower electronic states (3 atoms): 9 s on 8 vCPUs (AMD EPYC).", "optB88-vdW single point of a molecule in the DFT code, with a search for lower electronic states (3 atoms): 16 s on 8 vCPUs (AMD EPYC).", "HSE06-D3(BJ) single point of a molecule in the DFT code, with a search for lower electronic states (3 atoms): 10 s on 8 vCPUs (AMD EPYC).", "ωB97M-V single point of a molecule in the DFT code, with a search for lower electronic states (3 atoms): 44 s on 8 vCPUs (AMD EPYC).", "rev-vdW-DF2 single point of a molecule in the DFT code, with a search for lower electronic states (31 atoms): 49 s on 16 vCPUs (Intel Xeon).", "optB88-vdW single point of a molecule in the DFT code, with a search for lower electronic states (31 atoms): 67 s on 16 vCPUs (Intel Xeon).", "HSE06-D3(BJ) single point of a molecule in the DFT code, with a search for lower electronic states (31 atoms): 164 s on 16 vCPUs (Intel Xeon).", "ωB97M-V single point of a molecule in the DFT code, with a search for lower electronic states (31 atoms): 127 s on 16 vCPUs (AMD EPYC).", "rev-vdW-DF2 single point, with a search for lower electronic states (240 atoms): 86 s on 16 vCPUs (AMD EPYC).", "optB88-vdW single point, with a search for lower electronic states (240 atoms): 125 s on 16 vCPUs (Intel Xeon).", "HSE06-D3(BJ) single point, with a search for lower electronic states (240 atoms): 526 s on 16 vCPUs (Intel Xeon).", "ωB97M-V single point, with a search for lower electronic states (240 atoms): 1,468 s on 16 vCPUs (Intel Xeon).", "rev-vdW-DF2 single points on 6 structures in the DFT code, with a search for lower electronic states (243 atoms): 505 s on 16 vCPUs (Intel Xeon).", "optB88-vdW single points on 6 structures in the DFT code, with a search for lower electronic states (243 atoms): 642 s on 16 vCPUs (Intel Xeon).", "HSE06-D3(BJ) single points on 6 structures in the DFT code, with a search for lower electronic states (243 atoms): 6,258 s on 16 vCPUs (Intel Xeon).", "ωB97M-V single points on 6 structures in the DFT code, with a search for lower electronic states (243 atoms): 5,901 s on 16 vCPUs (AMD EPYC).", "r²SCAN+rVV10 force constants by finite differences in the DFT code, 19 runs (31 to 243 atoms): 467 to 3,795 s each on 16 vCPUs (AMD EPYC, Intel Xeon).", "r²SCAN+rVV10 force constants by finite differences in the DFT code (3 atoms): 57 s on 8 vCPUs (AMD EPYC)."]}